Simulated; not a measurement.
{"formula": "TaCrAl", "space_group": "Imma", "property": "magnetic ground state among collinear orders", "method": {"name": "r²SCAN", "program": "dft", "known_error": "On metals of V to Ni other than oxides and halides in our tests, it told rightly whether a magnet has a net moment or is an antiferromagnet in 82 of 96, made strong magnets' net moments 14% too large on average, and gave moments to 13 of 22 that have no magnetic order. Its competing phases and elements may have used any of our builds. Put on one zero, their energies agreed within 0.13 meV per atom in nine of ten, but about one magnetic run in fifty ended in another state."}, "notes": ["The moments are spins alone, and a site's is that within a sphere whose radius is about 0.4 of its atom's shortest bond.", "The values with spin–orbit coupling rest on a further run, with no atom moved and the spins started along c. All the others leave it out.", "r²SCAN puts the magnetic metals Cr, Fe and Co too low in energy beside many of their compounds, so one that has been made can seem unstable, most of all where that element is among its competing phases.", "Plain r²SCAN's moments in the antiferromagnetic metals that we tested were about right where the measured ones are large, but 1 to 2 μB too high where those are about 2 μB or less. Plain r²SCAN also gives moments, small or large, to many metals that have no magnetic order."], "caution": "Some of these results are doubtful; see the notes after them.", "structure": {"cell": {"a": 4.925, "b": 5.121, "c": 7.165}, "sites": [["Ta", "4e", 0, 0.25, 0.6316], ["Cr", "4c", 0.25, 0.25, 0.25], ["Al", "4a", 0, 0, 0]], "relaxed_in": "r²SCAN", "starting_structure": "a calculated one from the Alexandria database"}, "values": {"magnetic_order": "antiferromagnetic", "kind_of_order_is_decided_in_this_method": true, "net_moment_μB_per_formula_unit": 0.0, "site_moments_μB": {"Cr": [2.22, -2.22]}, "with_spin_orbit": {"sizes_of_spin_moments_μB": {"Cr": 2.22}}, "without_it_on_the_same_k_points": {"sizes_of_spin_moments_μB": {"Cr": 2.21}}, "list_of_orders": [{"order": "the ground state's order (spins opposed in all of the Cr–Cr pairs at 2.45 Å, none at 4.34 Å and none at 5.05 Å)", "energy_meV_per_magnetic_atom": -122}, {"order": "spins opposed in all of the Cr–Cr pairs at 2.45 Å, 1/4 at 4.34 Å and half at 5.05 Å", "energy_meV_per_magnetic_atom": -96}, {"order": "spins opposed in all of the Cr–Cr pairs at 2.45 Å, half at 4.34 Å and all at 5.05 Å", "energy_meV_per_magnetic_atom": -76}, {"order": "spins opposed in all of the Cr–Cr pairs at 2.45 Å, all at 4.34 Å and none at 5.05 Å (1.7 μB on Cr)", "energy_meV_per_magnetic_atom": -27}, {"order": "parallel spins (0.4 μB on Cr)", "energy_meV_per_magnetic_atom": 0}]}, "ground_state": {"method": "r²SCAN", "program": "dft", "energy_above_hull_meV_per_atom": 57}, "notes_on_the_results": {"notes": ["By their coarse meshes of k-points, the list's energies can be several meV off.", "Spins are opposed in all of the Cr–Cr pairs at 2.46 Å. The spins form alternating (100) layers, 2.5 Å apart.", "This is the lowest state found from 17 collinear starts. The list's distances and energies, per Cr, are from rougher runs with fewer k-points, on the structure relaxed from parallel spins. With the two compared states relaxed and with the full k-points, this state lies 161 meV per Cr below parallel spins. The list leaves out further states, from −4.4 up."]}}